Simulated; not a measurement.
{"formula": "C15H15FN4O2S2", "space_group": "P-1", "property": "band gap", "method": {"name": "HSE06, without phonons or spin–orbit coupling, but for the values that name the coupling", "program": "dft", "known_error": ""}, "notes": ["Coordinates of k are in the reciprocal axes of the conventional cell."], "structure": {"cell": {"a": 7.344, "b": 7.65, "c": 15.44, "alpha": 79.59, "beta": 84.56, "gamma": 68}, "sites": [["C", "2i", 0.0359, 0.2681, 0.3418], ["C", "2i", 0.1574, 0.7008, 0.0517], ["C", "2i", 0.1848, 0.6269, 0.533], ["C", "2i", 0.2163, 0.7138, 0.9635], ["C", "2i", 0.1827, 0.5215, 0.0987], ["C", "2i", 0.2935, 0.5572, 0.9199], ["C", "2i", 0.2693, 0.801, 0.6304], ["C", "2i", 0.2609, 0.7392, 0.4568], ["C", "2i", 0.2606, 0.3597, 0.0569], ["C", "2i", 0.2806, 0.2526, 0.723], ["C", "2i", 0.3129, 0.3797, 0.967], ["C", "2i", 0.296, 0.1654, 0.1037], ["C", "2i", 0.3029, 0.1327, 0.2053], ["C", "2i", 0.3364, 0.9082, 0.5496], ["C", "2i", 0.4433, 0.7724, 0.2387], ["H", "2i", 0.0606, 0.6012, 0.5126], ["H", "2i", 0.0947, 0.829, 0.0814], ["H", "2i", 0.1313, 0.3144, 0.7005], ["H", "2i", 0.1395, 0.8675, 0.4286], ["H", "2i", 0.1381, 0.5087, 0.1679], ["H", "2i", 0.2117, 0.895, 0.6796], ["H", "2i", 0.2154, 0.0399, 0.524], ["H", "2i", 0.3352, 0.5751, 0.8507], ["H", "2i", 0.3006, 0.4892, 0.5546], ["H", "2i", 0.3249, 0.6496, 0.4061], ["H", "2i", 0.3741, 0.2528, 0.936], ["H", "2i", 0.3421, 0.2381, 0.2307], ["H", "2i", 0.3171, 0.7477, 0.2215], ["H", "2i", 0.3929, 0.6768, 0.6587], ["H", "2i", 0.4546, 0.9465, 0.5677], ["O", "2i", 0.324, 0.0294, 0.067], ["O", "2i", 0.4107, 0.793, 0.4822], ["N", "2i", 0.1218, 0.7322, 0.6077], ["N", "2i", 0.3752, 0.0662, 0.7393], ["N", "2i", 0.3861, 0.3587, 0.7351], ["N", "2i", 0.4461, 0.9478, 0.237], ["S", "2i", 0.0575, 0.1571, 0.2459], ["S", "2i", 0.1947, 0.3638, 0.3617], ["F", "2i", 0.1975, 0.886, 0.9178]], "relaxed_in": "r²SCAN+rVV10", "starting_structure": "a measured one from the Crystallography Open Database"}, "values": {"band_gap_eV": 3.71, "gap_type": "indirect", "valence_top_at": "zone-boundary point k = (0, 0.5, 0)", "conduction_bottom_at": "zone-boundary point k = (0.5, 0.5, 0)", "least_direct_gap_eV": 3.75, "least_direct_gap_at": "zone-boundary point k = (0.5, 0.5, 0)", "band_gap_with_spin_orbit_eV": 3.71}, "ground_state": {"method": "r²SCAN+rVV10", "program": "dft", "energy_above_hull_meV_per_atom": 295, "band_gap_eV": 2.81, "magnetic_order": "none"}, "notes_on_the_results": {"notes": ["Spin–orbit coupling doesn't change the gap in r²SCAN on this structure, and so is taken not to change HSE06's.", "The remaining notes are on the crystal's structure and ground state.", "Its volume ends 7% smaller than in the measured structure from which it began. The calculation leaves out thermal and zero-point expansion."]}, "run_times": {"this_property": ["HSE06 single point with band energies (78 atoms, 12 k-points, bands at 6 k-points): 38 s on 32 vCPUs (Intel Xeon).", "r²SCAN single point, 2 runs (78 atoms): 16 s (18 k-points) and 18 s (60 k-points) on 16 vCPUs.", "r²SCAN single point with band energies, 2 runs (78 atoms, 18 k-points): 34 s (bands at 56 k-points) and 65 s (bands at 60 k-points) on 16 vCPUs (Intel Xeon).", "r²SCAN+SOC single point with band energies (78 atoms, 18 k-points, with a search for the band edges over many further k-points): 24 s on 16 vCPUs (AMD EPYC).", "Together these used 62 vCPU-minutes.", "Of these, the runs added for a study of the band edges with spin–orbit coupling (methods run: r²SCAN, r²SCAN+SOC) used 42 vCPU-minutes.", "A calculation may also rest on runs that weren't added for it."]}}